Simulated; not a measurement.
{"formula": "Bi2S3", "space_group": "Pnma", "property": "relaxed structure and ground state", "method": {"name": "vdW-DF3-opt2", "program": "VASP 6.6.1", "in_general": "The crystal is relaxed with density functional theory in VASP, a plane-wave PAW code, using vdW-DF3-opt2, a nonlocal van der Waals functional, with spin. DFT starts from a learned potential's guess (PET-MAD or PET-OMat) where that lies near the starting structure, and from the starting structure too where the guess goes far. A few collinear magnetic orders are tried wherever a moment survives, and the relaxation keeps the starting symmetry unless such an order lowers it. All this is at 0 K, for perfectly ordered crystals, without zero-point energy, spin–orbit coupling or a Hubbard U. VASP gives the energies, forces and stresses, and our own optimiser moves the atoms and the cell, with the stress corrected for the finite cutoff.", "caveats": ["Spin–orbit coupling, which is left out, may narrow or close this gap. In our tests on 266 insulators with bismuth, pooled over methods from PBE and r²SCAN to hybrids and G₀W₀, it took 0.45 eV off the gap in the median, and up to 1.7."]}, "values": {"volume_Å3_per_atom": 24.85, "density_g_per_cm3": 6.87, "formation_energy_eV_per_atom": -0.426, "band_gap_eV": 1.19, "least_direct_gap_eV": 1.26, "magnetic_order": "none"}, "structure": {"cell": {"a": 11.253, "b": 4, "c": 11.042}, "sites": [["Bi", "4c", 0.007, 0.25, 0.1744], ["Bi", "4c", 0.3354, 0.25, 0.9674], ["S", "4c", 0.0503, 0.25, 0.6296], ["S", "4c", 0.2172, 0.25, 0.3046], ["S", "4c", 0.3776, 0.25, 0.5574]], "relaxed_in": "vdW-DF3-opt2", "starting_structure": "a measured one from the Crystallography Open Database", "before_relaxation": {"space_group": "Pnma", "cell": {"a": 11.354, "b": 3.991, "c": 11.188}, "sites": [["Bi", "4c", 0.0167, 0.25, 0.1744], ["Bi", "4c", 0.3408, 0.25, 0.9659], ["S", "4c", 0.0492, 0.25, 0.6287], ["S", "4c", 0.2171, 0.25, 0.308], ["S", "4c", 0.3752, 0.25, 0.5575]]}}, "measured": ["Measured at an unlisted temperature: a = 11.354 Å, b = 3.991 Å and c = 11.188 Å (Kyono and Kimata, American Mineralogist 89, 932, 2004; COD 9003474). The relaxed volume is 2.0% smaller. In the measured cell, the relaxed fractional coordinates put every atom within 0.11 Å of its measured place."], "notes_on_the_results": {"notes": ["Relaxed Bi₂S₃: space group Pnma, 20 atoms in the primitive cell, 24.85 Å³ per atom, 6.87 g/cm³", "Neighbours: Bi1 has 7 S at 2.71 to 3.27 Å. Bi2 has 7 S at 2.64 to 3.28 Å. S1 has 5 Bi (1 at 2.64, 2 at 2.98 and 2 at 3.02 Å). S2 has 4 Bi (2 at 2.75, 1 at 2.77 and 1 at 3.27 Å). S3 has 5 Bi (2 at 2.71, 1 at 2.94 and 2 at 3.28 Å).", "The strongest bonds, judged by their lengths, form layers, and the shortest contact between those is Bi–S at 3.27 Å.", "Formation energy: −0.426 eV per atom, from rhombohedral Bi (space group R-3m) and orthorhombic S₈ (space group Fddd).", "Magnetism: no moments survive from a start with parallel spins.", "Band gap (vdW-DF3-opt2): 1.19 eV, indirect, from a point near k = (0.29, 0, 0.03) to Γ. At their nearest, the two edges' k-points lie 0.16 Å⁻¹ apart. The least direct gap is 1.26 eV, at a point near k = (0, 0, 0.13). Spin–orbit coupling, which is left out, may narrow or close this gap. In our tests on 266 insulators with bismuth, pooled over methods from PBE and r²SCAN to hybrids and G₀W₀, it took 0.45 eV off the gap in the median, and up to 1.7. Here k is in the reciprocal axes of the conventional cell."]}, "run_times": {"this_calculation": ["VASP, vdW-DF3-opt2 single point (20 atoms, 12 k-points, spin-polarised, light settings): 2.2 min on 32 vCPUs (AMD EPYC).", "The learned potential PET-OMat, finite-difference Hessian to precondition DFT's relaxation, 2 runs (20 atoms): 9 to 10 s each on 4 vCPUs (AMD EPYC).", "VASP, vdW-DF3-opt2 relaxation, 2 runs (20 atoms): 4.2 min (40 k-points, 3 steps) and 5.5 min (12 k-points, 6 steps) on 32 vCPUs (AMD EPYC).", "VASP, vdW-DF3-opt2 single point with band energies (20 atoms, 20 k-points, bands at 123 k-points): 11 min on 32 vCPUs (AMD EPYC).", "Together these used 12 vCPU-hours."]}}